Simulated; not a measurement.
{"formula": "KCuAsCl6", "space_group": "C2", "property": "band gap", "method": {"name": "HSE06, without phonons or spin–orbit coupling", "program": "dft", "known_error": "In our tests on 44 magnetic insulators of 3d metals, HSE06 missed the measured gap, mostly an edge of absorption, by 0.7 eV on average, and was usually too wide."}, "notes": ["Whether the gap is direct is judged in the zone of the magnetic cell, which is twice as large as the crystal's primitive cell and folds its bands.", "The remaining notes are on the crystal's structure and ground state.", "r²SCAN binds monovalent Cu in halides too weakly against divalent Cu and the metal, by 0.3 to 0.5 eV for each Cu atom in our tests against measurement. So it makes the real CuCl, CuBr and CuI unstable, and halides with less Cu too stable.", "r²SCAN+rVV10 can choose the wrong magnetic order, or give one to a crystal that really has none."], "values": {"band_gap_eV": 2.28, "gap_type": "indirect", "least_direct_gap_eV": 2.38, "sizes_of_the_largest_moments_within_atomic_spheres_μB": {"Cu": 0.66}}, "structure": {"cell": {"a": 6.774, "b": 10.902, "c": 6.527, "beta": 96.16}, "sites": [["K", "2a", 0, 0, 0], ["Cu", "2b", 0, 0.691, 0.5], ["As", "2b", 0, 0.3467, 0.5], ["Cl", "4c", 0.1123, 0.5477, 0.735], ["Cl", "4c", 0.1604, 0.2119, 0.7354], ["Cl", "4c", 0.1876, 0.8409, 0.6816]], "relaxed_in": "r²SCAN+rVV10", "starting_structure": "a calculated one from the Alexandria database"}, "ground_state": {"method": "r²SCAN+rVV10", "program": "dft", "energy_above_hull_meV_per_atom": 65, "band_gap_eV": 1.05, "magnetic_order": "antiferromagnetic"}, "run_times": {"this_property": ["HSE06 single point with band energies (18 atoms, 18 k-points, bands at 6 k-points, spin-polarised): 86 s on 16 vCPUs (Intel Xeon)."]}}